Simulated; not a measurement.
{"formula": "C6H16N2O6", "space_group": "P2_1", "property": "orbital make-up of the electronic states", "method": {"name": "r²SCAN+rVV10, with Löwdin's projections of the states", "program": "our DFT code", "known_error": "In our tests on 61 crystals, our DFT code and VASP agreed within 0.05 eV on a centre and 1 point on a share nine times in ten, but another choice of orbitals often changes a share by 10 to 60% of itself, and typically moves a centre by 0.1 eV, or by 0.3 for an early metal's d and 0.7 for a metal's p."}, "notes": ["Our DFT code projects the states on free atoms' orbitals, made orthogonal by Löwdin's method, and our own script averages over energy, so counts and shares are approximate.", "A shell's centre is the mean energy of the middle 80% of its filled states, over all its element's atoms, and its marks are the means around their 10% and 90% points. Its count includes its share of the bonds, so a formally empty shell has one too.", "What a shell has below the lowest energy that is counted, as in the 2s bands of N, O and F, is left out, so its count can be short.", "Energies are from the valence-band top, and states are counted down to −12 eV. A shell may have gaps between its marks, so its centre is a mean and needn't be a level. Weight in a distant band can pull a mark far out, and the centre too.", "The shares of the highest filled and the lowest empty state are means over any states that are degenerate with them. Those within 0.3 eV can differ, since a flatter band nearby can outweigh that state.", "The rest of the states lies in shells that aren't named, such as most elements' outer s, or in no orbital, as between the atoms.", "The remaining notes are on the crystal's structure and ground state.", "In a crystal of molecules, the gap in r²SCAN+rVV10 was typically 35 to 45% narrower than by G₀W₀ in our tests."], "values": {"filled_shells": {"C 2p": {"electrons_per_atom": 2.5, "centre_eV": -5.42, "lower_mark_eV": -9.3, "upper_mark_eV": -2.9}, "H 1s": {"electrons_per_atom": 0.6, "centre_eV": -5.98, "lower_mark_eV": -10.0, "upper_mark_eV": -2.7}, "O 2p": {"electrons_per_atom": 4.8, "centre_eV": -3.16, "lower_mark_eV": -7.2, "upper_mark_eV": -0.4}, "N 2p": {"electrons_per_atom": 3.8, "centre_eV": -6.97, "lower_mark_eV": -9.8, "upper_mark_eV": -3.3}}, "shares_within_0.3_eV_of_the_valence_band_top_percent": {"O 2p": 85, "C 2p": 5, "N 2p": 3, "H 1s": 2, "the rest": 5}, "shares_within_0.3_eV_of_the_conduction_band_bottom_percent": {"O 2p": 47, "C 2p": 46, "H 1s": 1, "the rest": 6}, "shares_of_the_highest_filled_state_percent": {"O 2p": 73, "C 2p": 10, "N 2p": 5, "H 1s": 4, "the rest": 8}, "shares_of_the_lowest_empty_state_percent": {"C 2p": 45, "O 2p": 44, "H 1s": 2, "the rest": 9}}, "structure": {"cell": {"a": 5.578, "b": 12.987, "c": 6.822, "beta": 103.89}, "sites": [["C", "2a", 0.111, 0, 0.2713], ["C", "2a", 0.112, 0.5512, 0.6834], ["C", "2a", 0.1039, 0.321, 0.2721], ["C", "2a", 0.2961, 0.7195, 0.2569], ["C", "2a", 0.2814, 0.2565, 0.1741], ["C", "2a", 0.3281, 0.8354, 0.2774], ["H", "2a", 0.0194, 0.8603, 0.3882], ["H", "2a", 0.0375, 0.3619, 0.865], ["H", "2a", 0.0646, 0.6318, 0.6456], ["H", "2a", 0.1395, 0.025, 0.1261], ["H", "2a", 0.1554, 0.5146, 0.5503], ["H", "2a", 0.1879, 0.6976, 0.1075], ["H", "2a", 0.2085, 0.6893, 0.3715], ["H", "2a", 0.2746, 0.019, 0.389], ["H", "2a", 0.29, 0.9333, 0.7764], ["H", "2a", 0.4068, 0.8664, 0.1582], ["H", "2a", 0.348, 0.1972, 0.5751], ["H", "2a", 0.3754, 0.2017, 0.8264], ["H", "2a", 0.4489, 0.8548, 0.4238], ["H", "2a", 0.4342, 0.5981, 0.8258], ["H", "2a", 0.441, 0.4616, 0.1114], ["H", "2a", 0.4594, 0.0929, 0.7211], ["O", "2a", 0.0277, 0.8873, 0.8352], ["O", "2a", 0.1067, 0.2984, 0.4522], ["O", "2a", 0.2651, 0.2726, 0.9892], ["O", "2a", 0.318, 0.5456, 0.8529], ["O", "2a", 0.4196, 0.1927, 0.2831], ["O", "2a", 0.4475, 0.9609, 0.7552], ["N", "2a", 0.0882, 0.8863, 0.2659], ["N", "2a", 0.4555, 0.1732, 0.7132]], "relaxed_in": "r²SCAN+rVV10", "starting_structure": "a measured one from the Crystallography Open Database"}, "ground_state": {"method": "r²SCAN+rVV10", "program": "our DFT code", "energy_above_hull_meV_per_atom": 116, "magnetic_order": "none"}, "run_times": {"this_property": ["Our DFT code, r²SCAN+rVV10 single point with density of states (60 atoms, 60 k-points, 450-point k-mesh for the density of states): 2.0 min on 16 vCPUs (AMD EPYC)."]}}